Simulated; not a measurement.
{"formula": "Ru2MnGa", "space_group": "Fm-3m", "property": "Bader charges", "method": {"name": "r²SCAN, with Bader's analysis of the density", "program": "our DFT code", "known_error": "In our tests on over 100 crystals, our DFT code's and VASP's mean charges of an element differed by 0.01 e in the median, and by about 0.3 e at most, in perchlorates, where our DFT code's match a calculation with all the electrons."}, "notes": ["A Bader charge is not an oxidation state: in a salt it's usually smaller, and in an alloy it also counts how the atoms share the space.", "Our own script averages the atoms' charges, and gives any maximum of the density on a bond between two like atoms of a non-metal or metalloid to those atoms.", "Electrons between the atoms, as in an electride, count as an atom's unless the density has a maximum there.", "The remaining notes are on the crystal's structure and ground state.", "r²SCAN can give a metal moments that are too large, or that the real one lacks, and can choose the wrong order."], "values": {"mean_charges_e": {"Ru": -0.58, "Mn": 0.75, "Ga": 0.41}, "mean_basin_volumes_Å3": {"Ru": 16.1, "Mn": 9.8, "Ga": 11.0}}, "structure": {"cell": {"a": 5.96}, "sites": [["Ru", "8c", 0.25, 0.25, 0.25], ["Mn", "4a", 0, 0, 0], ["Ga", "4b", 0.5, 0.5, 0.5]], "relaxed_in": "r²SCAN", "starting_structure": "a calculated one from the Materials Cloud three-dimensional crystals database, as copied in the data set Massive Atomic Diversity"}, "ground_state": {"method": "r²SCAN", "program": "our DFT code", "energy_above_hull_meV_per_atom": 0, "magnetic_order": "antiferromagnetic"}, "run_times": {"this_property": ["Our DFT code, r²SCAN single point with Bader charges (8 atoms, 864 k-points, spin-polarised): 58 s on 4 vCPUs (AMD EPYC)."]}}